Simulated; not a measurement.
{"formula": "MgBeS2", "space_group": "I-42d", "property": "orbital make-up of the electronic states", "method": {"name": "r²SCAN, with Löwdin's projections of the states", "program": "our DFT code", "known_error": "In our tests on 61 crystals, our DFT code and VASP agreed within 0.05 eV on a centre and 1 point on a share nine times in ten, but another choice of orbitals often changes a share by 10 to 60% of itself, and typically moves a centre by 0.1 eV, or by 0.3 for an early metal's d and 0.7 for a metal's p."}, "notes": ["Our DFT code projects the states on free atoms' orbitals, made orthogonal by Löwdin's method, and our own script averages over energy, so counts and shares are approximate.", "A shell's centre is the mean energy of the middle 80% of its filled states, over all its element's atoms, and its marks are the means around their 10% and 90% points. Its count includes its share of the bonds, so a formally empty shell has one too.", "Energies are from the valence-band top, and states are counted down to −17 eV. A shell may have gaps between its marks, so its centre is a mean and needn't be a level. Weight in a distant band can pull a mark far out, and the centre too.", "The shares of the highest filled and the lowest empty state are means over any states that are degenerate with them. Those within 0.3 eV can differ, since a flatter band nearby can outweigh that state.", "The remaining notes are on the crystal's structure and ground state.", "The gap in r²SCAN is typically 20 to 30% too narrow, by our tests."], "caution": "Some of these results are doubtful; see the notes after them.", "structure": {"cell": {"a": 5.361, "c": 10.104}, "sites": [["Mg", "4a", 0, 0, 0], ["Be", "4b", 0, 0, 0.5], ["S", "8d", 0.2986, 0.25, 0.125]], "relaxed_in": "r²SCAN", "starting_structure": "a calculated one from the Alexandria database"}, "values": {"filled_shells": {"S 3p": {"electrons_per_atom": 5.0, "centre_eV": -1.92, "lower_mark_eV": -3.9, "upper_mark_eV": -0.5}}, "shares_within_0.3_eV_of_the_valence_band_top_percent": {"S 3p": 96, "the rest": 4}, "shares_within_0.3_eV_of_the_conduction_band_bottom_percent": {"S 3p": 3, "the rest": 97}, "shares_of_the_highest_filled_state_percent": {"S 3p": 96, "the rest": 4}, "shares_of_the_lowest_empty_state_percent": {"S 3p": 3, "the rest": 97}}, "ground_state": {"method": "r²SCAN", "program": "our DFT code", "energy_above_hull_meV_per_atom": 63, "magnetic_order": "none"}, "notes_on_the_results": {"notes": ["The rest of the states lies in shells that aren't named, such as most elements' outer s, or in no orbital, as between the atoms. At the conduction-band bottom it is so large that the named shells are a poor description. Most metals' empty p shells aren't projected on, so their neighbours' counts and shares take in part of that weight."]}, "run_times": {"this_property": ["Our DFT code, r²SCAN single point with density of states (8 atoms, 6×6×6 k-mesh, 12×12×12 k-mesh for the density of states): 8 s on 16 vCPUs (AMD EPYC)."]}}